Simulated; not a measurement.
{"formula": "NiF2", "space_group": "Pbcn", "property": "electric field gradients and quadrupole couplings", "method": {"name": "r²SCAN+U (U = 2.4 eV on Ni)", "program": "our DFT code", "known_error": "In our tests on 74 crystals, none a known magnet or with a U, 83 quadrupole couplings lay typically 10% from the measured ones, but small ones can be far off, and in four salts with nearly degenerate d orbitals Fe's Mössbauer splittings were mostly 1.6 to 3 times too large."}, "notes": ["The gradients are for atoms at rest. Vzz is the tensor's principal value of largest size. A coupling is the size of eQVzz/h, for the isotope's tabulated quadrupole moment Q (Stone, IAEA, INDC(NDS)-0833, 2021).", "The gradient at Ni is less sure than the known error says. In our repeats of gradients over 0.3 × 10²¹ V/m² that passed our other checks, our DFT code's and VASP's sizes differed by over a quarter at 17 of 48 sites of Ni and 12 of 44 of Ir, against 4% of all others.", "The gradients are those of the magnetic state, whose order, uneven filling of the orbitals or slight distortion can give a site a gradient or an asymmetry that the structure's symmetry forbids. Where it makes a site's atoms differ, the largest is given. An NQR line leaves out the hyperfine field of that order, which would split it.", "The remaining notes are on the crystal's structure and ground state.", "In our tests on five chlorides and bromides, the gap in r²SCAN with a U was up to 1.5 eV too narrow. We have tested no fluoride, whose gap may be several eV too narrow.", "r²SCAN+U can choose the wrong magnetic order, or give one to a crystal that really has none."], "caution": "The crystal's structure or ground state is in some doubt; see the notes after the results.", "values": {"sites": {"Ni": {"Vzz_1e21_V_per_m2": 0.44, "asymmetry": 0.13, "Vzz_axis": "towards a neighbouring F", "isotope": "61Ni", "quadrupole_coupling_size_MHz": 1.72, "highest_NQR_line_MHz": 0.864}, "F": {"Vzz_1e21_V_per_m2": -9.38, "asymmetry": 0.53}}}, "structure": {"cell": {"a": 4.548, "b": 5.638, "c": 5.122}, "sites": [["Ni", "4c", 0, 0.1458, 0.25], ["F", "8d", 0.2354, 0.1165, 0.5816]], "relaxed_in": "r²SCAN+U (U = 2.4 eV on Ni)", "starting_structure": "a calculated one from the Alexandria database"}, "ground_state": {"method": "r²SCAN+U", "program": "our DFT code", "energy_above_hull_meV_per_atom": 10, "magnetic_order": "antiferromagnetic"}, "notes_on_the_results": {"notes": ["Among the atoms of Ni, Vzz lies along 2 different directions.", "By Löwdin's projections, Ni's d orbitals hold 8.19 electrons, and dxy + dx²−y² − (dxz + dyz)/2 − dz² is +0.01, with z along the axis of Vzz. These counts move charge from anions to cations, so they compare only between sites with like neighbours, and to about 0.03 electron. A positive imbalance makes Vzz more positive, but uneven p orbitals, which aren't counted, often outweigh it.", "The remaining notes are on the crystal's structure and ground state.", "The crystal lies 10 meV per atom above another structure of this formula, a measured one (COD 2100985) in space group P4_2/mnm."]}, "run_times": {"this_property": ["Our DFT code, r²SCAN+U single point with electric field gradients (12 atoms, 300 k-points, spin-polarised): 22 s on 16 vCPUs (AMD EPYC).", "Our DFT code, r²SCAN+U single point (12 atoms, 300 k-points, spin-polarised): 30 s on 16 vCPUs (AMD EPYC).", "Together these used 14 vCPU-minutes."]}}